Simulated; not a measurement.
{"formula": "Sr2Ni3IrGe4", "space_group": "P-4m2", "property": "magnetic ground state among collinear orders", "method": {"name": "r²SCAN", "program": "dft", "known_error": "On metals of V to Ni other than oxides and halides in our tests, it told rightly whether a magnet has a net moment or is an antiferromagnet in 82 of 96, made strong magnets' net moments 14% too large on average, and gave moments to 13 of 22 that have no magnetic order. Its competing phases and elements may have used any of our builds. Put on one zero, their energies agreed within 0.13 meV per atom in nine of ten, but about one magnetic run in fifty ended in another state."}, "notes": ["The moments are spins alone, and a site's is that within a sphere whose radius is about 0.4 of its atom's shortest bond.", "A label such as Ni1 counts that element's sites, in the structure's order.", "The values with spin–orbit coupling rest on a further run, with no atom moved and the spins started along c. All the others leave it out.", "The polarisation is averaged over about 0.1 eV.", "Moments that are too large can reverse the polarisation's sign, as they do in iron.", "In our tests r²SCAN made most magnetic metals' net moments too large, a few by over half. A weak moment can be several times too large, and even a large one may not be real."], "caution": "Some of these results are doubtful; see the notes after them.", "structure": {"cell": {"a": 4.146, "c": 10.193}, "sites": [["Sr", "2g", 0, 0.5, 0.2565], ["Ni", "1a", 0, 0, 0], ["Ni", "2g", 0, 0.5, 0.6217], ["Ir", "1b", 0.5, 0.5, 0], ["Ge", "1c", 0.5, 0.5, 0.5], ["Ge", "1d", 0, 0, 0.5], ["Ge", "2g", 0, 0.5, 0.8691]], "relaxed_in": "r²SCAN", "starting_structure": "a calculated one from the Alexandria database"}, "values": {"magnetic_order": "ferromagnetic", "kind_of_order_is_decided_in_this_method": false, "net_moment_μB_per_formula_unit": 0.25, "magnetisation_T": 0.017, "site_moments_μB": {"Ni1": 0.24, "Ir": 0.07}, "spin_polarisation_at_fermi_level_percent": 12, "with_spin_orbit": {"sizes_of_spin_moments_μB": {"Ni": {"from": 0.0, "to": 0.21}}, "net_spin_moment_μB_per_formula_unit": 0.27}, "without_it_on_the_same_k_points": {"sizes_of_spin_moments_μB": {"Ni": {"from": 0.01, "to": 0.25}}, "net_spin_moment_μB_per_formula_unit": 0.36}, "list_of_orders": [{"order": "parallel spins", "energy_meV_per_magnetic_atom": 0}, {"order": "spins opposed in none of the Ni1–Ni1 pairs at 4.16 Å and all at 10.12 Å", "energy_meV_per_magnetic_atom": 0.5}, {"order": "spins opposed in all of the Ni1–Ni1 pairs at 4.16 Å and none at 10.12 Å", "energy_meV_per_magnetic_atom": 0.7}, {"order": "spins opposed in all of the Ni1–Ni1 pairs at 4.16 Å and all at 10.12 Å", "energy_meV_per_magnetic_atom": 1.8}]}, "ground_state": {"method": "r²SCAN", "program": "dft", "energy_above_hull_meV_per_atom": 38}, "notes_on_the_results": {"notes": ["By their coarse meshes of k-points, the list's energies can be several meV off.", "The magnetic order is undecided, since the lowest states are too close to rank with confidence. The values are for one of them. DFT often gives a metal weak moments that the real one lacks, so this one's may not be real.", "No state is clearly lower than this one, of those found from eight collinear starts. The list's distances and energies, per magnetic atom, are from rougher runs with fewer k-points, on the structure relaxed from parallel spins. With the two compared states relaxed and with the full k-points, the best other state lies 0.1 meV per magnetic atom lower. That is so slight that parallel spins are shown by convention. The list leaves out the state without moments, which lies at +9.0. The atoms that count as magnetic here are 1/3 of the Ni.", "Its states at the Fermi level have no value with spin–orbit coupling, since the ground state and the further runs with it and without it don't all have the same net moment, which may or may not be the coupling's doing."]}}